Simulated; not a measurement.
{"formula": "MoPt2", "space_group": "Cmcm", "property": "Bader charges", "method": {"name": "r²SCAN, with Bader's analysis of the density", "program": "our DFT code", "known_error": "In our tests on over 100 crystals, our DFT code's and VASP's mean charges of an element differed by 0.01 e in the median, and by about 0.3 e at most, in perchlorates, where our DFT code's match a calculation with all the electrons."}, "notes": ["Sites are numbered by element in the order of the structure's list, and are given only where an element's atoms differ by 0.05 e or more.", "A Bader charge is not an oxidation state: in a salt it's usually smaller, and in an alloy it also counts how the atoms share the space.", "Our own script averages the atoms' charges, and gives any maximum of the density on a bond between two like atoms of a non-metal or metalloid to those atoms.", "Electrons between the atoms, as in an electride, count as an atom's unless the density has a maximum there.", "The values leave out spin–orbit coupling."], "caution": "The crystal's structure or ground state is in some doubt; see the notes after the results.", "values": {"mean_charges_e": {"Mo": 1.08, "Pt": -0.54}, "charges_of_unlike_sites_e": {"Pt1": -0.64, "Pt2": -0.44}, "mean_basin_volumes_Å3": {"Mo": 12.6, "Pt": 16.4}}, "structure": {"cell": {"a": 2.754, "b": 14.625, "c": 4.505}, "sites": [["Mo", "4c", 0, 0.1144, 0.25], ["Pt", "4c", 0, 0.4486, 0.25], ["Pt", "4c", 0, 0.7795, 0.25]], "relaxed_in": "r²SCAN", "starting_structure": "a calculated one from the Alexandria database"}, "ground_state": {"method": "r²SCAN", "program": "our DFT code", "energy_above_hull_meV_per_atom": 28, "magnetic_order": "none"}, "notes_on_the_results": {"notes": ["The remaining notes are on the crystal's structure and ground state.", "The crystal lies 28 meV per atom above another structure of this formula, one from the Materials Project in space group Immm."]}, "run_times": {"this_property": ["Our DFT code, r²SCAN single point with Bader charges (6 atoms, 960 k-points): 17 s on 4 vCPUs (AMD EPYC)."]}}